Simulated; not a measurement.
{"formula": "Li4PdHfO6", "space_group": "C2", "property": "spin–orbit splittings at the band edges", "method": {"name": "r²SCAN with spin–orbit coupling", "program": "dft", "known_error": "In our tests on 11 semiconductors with no atom heavier than tellurium, r²SCAN's split-off energies were typically 5% under the measured ones (in Carrier and Wei, arXiv:cond-mat/0403409), while its gaps are usually too narrow, and its spin splittings have had only one test against measurement (Sakano et al., arXiv:1205.3005)."}, "notes": ["The bands, and so the gap, were made self-consistent with spin–orbit coupling, with no atom moved.", "Coordinates of k are in the reciprocal axes of the conventional cell.", "The remaining notes are on the crystal's structure and ground state.", "In our tests on compounds of Rh, Ir, Pd, Pt or Au with oxygen or a halogen, the gap in r²SCAN was typically 30 to 50% narrower than HSE06's, which may itself be too wide."], "structure": {"cell": {"a": 5.171, "b": 9.021, "c": 5.161, "beta": 108.59}, "sites": [["Li", "2a", 0, 0, 0], ["Li", "2a", 0, 0.305, 0], ["Li", "2a", 0, 0.622, 0], ["Li", "2b", 0, 0.4727, 0.5], ["Pd", "2b", 0, 0.1396, 0.5], ["Hf", "2b", 0, 0.8075, 0.5], ["O", "4c", 0.23, 0.977, 0.7398], ["O", "4c", 0.2455, 0.1448, 0.264], ["O", "4c", 0.2402, 0.2963, 0.7358]], "relaxed_in": "r²SCAN", "starting_structure": "a calculated one from the Open Quantum Materials Database"}, "values": {"r²SCAN_gap_without_the_coupling_eV": 2.21, "r²SCAN_gap_with_the_coupling_eV": 2.2, "valence_top_at": "near k = (0.5, 0, −0.54)", "conduction_bottom_at": "near k = (0.16, 1, 0.38)", "valence_spin_splitting_meV": 12, "conduction_spin_splitting_meV": 6}, "ground_state": {"method": "r²SCAN", "program": "dft", "energy_above_hull_meV_per_atom": 23, "magnetic_order": "none"}, "notes_on_the_results": {"notes": ["Without the coupling, neither edge is a threefold level that lies clear of the other bands, so no split-off energy is given.", "Spins at the valence edge: the band's two branches lie 12 meV apart, with their spins along [2 0 −3]. The edge is a valley away from the k-points at which time reversal makes them meet, so it has no linear coefficient. Of such points the band comes nearest to the edge at the zone-boundary point k = (0, 1, 0), 19 meV lower, near which its branches part by 2αk, with α of 0.07 eV Å roughly along [1 0 1], under 0.05 along [2 0 −3], and next to nothing at right angles to both.", "Spins at the conduction edge: the band's two branches lie 6.0 meV apart. The edge is a valley away from the k-points at which time reversal makes them meet, so it has no linear coefficient. Of such points the band comes nearest to the edge at the zone-boundary point k = (0, 1, 0.5), 7.4 meV higher, near which its branches part by 2αk, with α of 0.06 eV Å roughly along [3 0 2], under 0.05 along [0 1 0], and next to nothing at right angles to both."]}, "run_times": {"this_property": ["r²SCAN+SOC single point with band energies (12 atoms, 100 k-points, with a search for the band edges over many further k-points): 23 s on 16 vCPUs (Intel Xeon)."]}}